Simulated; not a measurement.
{"formula": "Na4PdTi3S8", "space_group": "Pm", "property": "magnetic ground state among collinear orders", "method": {"name": "r²SCAN", "program": "dft", "known_error": "On metals with no moment on V to Ni or in an f shell in our tests, it told rightly whether a magnet has a net moment or is an antiferromagnet in 4 of 7, gave moments to 7 of 18 that have no magnetic order, and made weak magnets' moments several times too large. Its competing phases and elements may have used any of our builds. Put on one zero, their energies agreed within 0.13 meV per atom in nine of ten, but about one magnetic run in fifty ended in another state."}, "notes": ["The moments are spins alone, and a site's is that within a sphere whose radius is about 0.4 of its atom's shortest bond.", "A label such as Pd1 counts that element's sites, in the structure's order.", "Without a U, r²SCAN can turn an insulating sulfide or selenide with moments into a metal, as r²SCAN did GaV₄S₈ in our tests, though most such metals had no gap in HSE06 either.", "r²SCAN can give a metal moments that are too large, or that the real one lacks, and can choose the wrong order."], "caution": "Some of these results are doubtful; see the notes after them.", "values": {"magnetic_order": "ferrimagnetic", "kind_of_order_is_decided_in_this_method": true, "net_moment_μB_per_formula_unit": 1.23, "magnetisation_T": 0.048, "site_moments_μB": {"Pd1": 0.69, "Pd2": -0.54, "Ti2": 0.58, "Ti1": 0.45, "Ti4": 0.65, "Ti3": -0.31, "S10": -0.04, "S11": -0.07, "S9": 0.08, "S1": 0.06, "S7": -0.07, "S4": 0.04}, "spin_polarisation_at_fermi_level_percent": -10, "list_of_orders": [{"order": "spins opposed in all of the Ti–Ti pairs at 6.87 Å (0.1 μB on Pd)", "energy_meV_per_magnetic_atom": -0.5}, {"order": "parallel spins (0.3 μB on Pd)", "energy_meV_per_magnetic_atom": 0}, {"order": "spins opposed in 1/3 of the Pd–Ti pairs at 3.61 Å and 1/6 of the Ti–Ti pairs at 6.87 Å", "energy_meV_per_magnetic_atom": 17.9}]}, "structure": {"cell": {"a": 7.758, "b": 7.212, "c": 10.637, "beta": 95.53}, "sites": [["Na", "1a", 0, 0, 0], ["Na", "1a", 0.4922, 0, 0.5016], ["Na", "1b", 0.493, 0.5, 0.4994], ["Na", "1b", 0.9992, 0.5, 0.998], ["Na", "2c", 0.2482, 0.2488, 0.2502], ["Na", "2c", 0.7476, 0.2487, 0.7508], ["Pd", "1a", 0.9958, 0, 0.4998], ["Pd", "1b", 0.4999, 0.5, 0.0002], ["Ti", "1a", 0.5112, 0, 0.0098], ["Ti", "1b", 0.9822, 0.5, 0.4877], ["Ti", "2c", 0.2476, 0.2539, 0.7501], ["Ti", "2c", 0.7494, 0.2548, 0.2549], ["S", "1a", 0.0304, 0, 0.7406], ["S", "1a", 0.471, 0, 0.765], ["S", "1a", 0.5205, 0, 0.2385], ["S", "1a", 0.9662, 0, 0.2586], ["S", "1b", 0.0224, 0.5, 0.7362], ["S", "1b", 0.4662, 0.5, 0.7561], ["S", "1b", 0.5286, 0.5, 0.2438], ["S", "1b", 0.9768, 0.5, 0.2593], ["S", "2c", 0.2187, 0.255, 0.5174], ["S", "2c", 0.2771, 0.2463, 0.9821], ["S", "2c", 0.7211, 0.2461, 0.015], ["S", "2c", 0.77, 0.2532, 0.4868]], "relaxed_in": "r²SCAN", "starting_structure": "a calculated one from the Alexandria database"}, "ground_state": {"method": "r²SCAN", "program": "dft", "energy_above_hull_meV_per_atom": 58}, "notes_on_the_results": {"notes": ["By their coarse meshes of k-points, the list's energies can be several meV off.", "The polarisation is averaged over about 0.1 eV, and is negative since it favours the minority spin.", "The crystal's relaxation began in space group R-3m with 16 atoms in the primitive cell, and didn't keep that symmetry.", "Spins are parallel out to 3.59 Å, and opposed in all of the Pd2–Ti1 pairs at 3.61 Å and in none of the Pd1–Ti2 pairs at 3.61 Å. That leaves out the Ti atoms with smaller moments.", "This is the lowest state found from 12 collinear starts. The list's distances and energies, per magnetic atom, are from rougher runs with fewer k-points, on the structure relaxed from parallel spins. The order that ends lowest has half of Pd–Ti at 3.61 Å and 2/3 of Ti–Ti at 6.87 Å opposed. With the two compared states relaxed and with the full k-points, this state lies 19.9 meV per magnetic atom below parallel spins. The order that is lowest in the list ends 19.5 meV per magnetic atom above this one. The list leaves out further states, from +18.3 up. The atoms that count as magnetic here are all of the Pd and 2/3 of the Ti.", "This order ends lower than any in the list, after a relaxation that shifts atoms by up to 0.17 Å."]}}